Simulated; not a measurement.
{"property": "core-level binding energies and their shifts (XPS)", "surface": "fluorinated wurtzite ZnO(10-10), with 11.9 F per nm²", "species": "TaCl5 (tantalum pentachloride), after a reaction on the surface. It is split into Cl4Ta (bonded to the surface's F, O and Zn) and Cl (bonded to the surface's Zn). Within the adsorbate 1 Ta–Cl bond opened. Within the slab 4 Zn–F and 2 Zn–O bonds opened and 4 Zn–F and 1 Zn–O bonds formed.", "structure_from": "r²SCAN+rVV10 in our DFT code relaxed it, after a search with a learned potential. That search was for the whole adsorbate and met this product on the way, so other products may lie lower, and the barrier to it wasn't calculated. In that functional it lies at -2.68 eV from the clean slab and the free adsorbate.", "series": ["Core levels of the products of the adsorption of compounds of Ta on fluorinated wurtzite ZnO(10-10), with 11.9 F per nm², changing the ligands", "Core levels of the products of the adsorption of the compounds MCl5 on fluorinated wurtzite ZnO(10-10), with 11.9 F per nm², changing the central atom M", "Core levels of the products of the adsorption of TaCl5 on fluorinated crystalline oxides, changing the oxide", "Core levels of the products of the adsorption of TaCl5 on wurtzite ZnO(10-10), changing how the surface is ended"], "slab": "The slab was cut from the bulk crystal, with 4 bilayers, of which the lowest 2 are held. Some of the top layer's O were each exchanged for two F, at places that were sought with the learned potential PET-MAD and ranked in r²SCAN+rVV10. That layer is an oxyfluoride, with about a quarter of the F below the surface. Its back has the same ending, which is held too. Here its cell has 32 F, 64 Zn, 48 O, Ta and 5 Cl in all, on 1.34 nm², which makes 0.75 of the added species per nm². The clean face is metastable, as a rearranged form of a slab of 144 atoms lies about 1.6 eV lower in r²SCAN+rVV10.", "definition": "A binding energy is the energy that takes one electron out of that atom's core shell, with the other electrons relaxed and the nuclei held, as in the main line of an X-ray photoelectron spectrum (XPS). It counts from the clean face's vacuum level, with the substrate's own lines held where they are on the clean face, as spectra are aligned in practice. A measured spectrum counts from the sample's Fermi level, and so lies several eV lower, so it's the distances between the lines here, the substrate's included, that compare with one. A shift is this line less the other, so that a positive one is a higher binding energy. Its initial-state part is the change in the depth of the shell's Kohn–Sham level without a hole, and its final-state part is the rest, which is negative where the hole is better screened. Satellites, multiplets and vibrations are left out.", "method": "Plane-wave PAW DFT in VASP 6.6.1, in r²SCAN, HSE06 and PBEsol, all on that one structure, with a cutoff of 450 eV, real-space projectors, Gaussian smearing of 0.05 eV, the Γ point, and the Coulomb kernel cut off across the vacuum. The PAW files are F, Zn, O, Ta_pv and Cl_GW. Each energy is the difference of two self-consistent total energies, with and without the hole (ΔSCF). The hole is spherical and has no spin, and the rest of the core is frozen. The runs have no spin. The electron leaves the slab. Our own classical correction turns the thin slab, with a hole in every cell, into a thick solid with one hole. It treats the hole as a charge in a layered dielectric (after Komsa and Pasquarello, Phys. Rev. Lett. 110, 095505, 2013), whose permittivity is the slab's own answer to a field in r²SCAN. With a hole the bands' fillings are held, with few or no empty bands, so VASP's warnings of too few bands and of their order are expected. The energy is minimised until a step gains under 3 meV, or for at most 16 steps (twice, if those still gain over 30), in PBEsol from the ground state's orbitals, and then in each other functional from the last one's. That aims at the state which grows out of the ground state, though where the hole pulls an empty level down, electrons can drift into it. Charges are Bader's, from critic2, and count the hole's own. They're only a rough guide to a shift, since a hole makes its atom's basin swell, and the border between two atoms of one element moves easily. So a species' gain of Bader electrons overstates what the hole draws from the slab, most of all where its atom is bonded to the surface. A bond here is a distance within about 0.4 Å of the sum of two covalent radii.", "scale": "The calculation gives only differences, so each functional is made to match one measured line of each element, which no shift depends on: Ta 4f7/2 at 21.6 eV from the Fermi level in tantalum (as given by the X-Ray Data Booklet), with HSE06 made to match r²SCAN on TaCl5 gas instead; Cl 2p3/2 at 207.39 eV in HCl gas (as given by Beach, 1985); O 1s at 539.9 eV in H2O gas (as given by Ozaki et al., 2016); Zn 2p3/2 at 1021.8 eV from the Fermi level in zinc (as given by the X-Ray Data Booklet), with HSE06 made to match r²SCAN on ZnMe2 gas instead; F 1s at 694.31 eV in HF gas (as given by Beach, 1985). ", "known_errors": "Our lab check was on OH, water and small molecules on oxides, half of them on TiO₂. r²SCAN missed 14 measured shifts between two lines of one element in one sample by 0.30 eV on average, or 11% of their mean size (HSE06 by 0.31 eV and PBEsol by 0.29 eV), and by 1.1 at most, and had the right sign in 14 of the 14 of 0.2 eV or more. It missed 4 distances between lines of unlike elements by 0.34 eV on average, or 0.16% (HSE06 by 0.26 eV and PBEsol by 0.53 eV), and by 0.5 at most. That met our own marks. It had no case like this one, with such a species on this sort of substrate, so these values' errors may be larger. A transition metal's own line in a compound is less sure: r²SCAN missed 6 measured shifts of Ti, Cr, Fe and Co between gases by 0.45 eV on average, or 18% (HSE06 by 0.30 eV). The scale of Ta and Zn is set in a metallic crystal, and carries over to other materials less well. On such scales r²SCAN's binding energies of gases were off from measurements by -0.1 to +0.1 eV for Sn, -1.2 to -0.3 eV for Ti, -1.1 to -0.3 eV for Cr, +0.3 to +0.4 eV for Fe and +0.2 to +0.9 eV for Co (at most 0.3%), and no other element was tested. A distance between such a line and another element's has that error too, and shifts between like compounds should be surer. On the molecules by which we chose the PAW files, r²SCAN's shifts differed on average from those of all-electron PySCF, whose whole core relaxes, by 0.19 eV for Ta (6%; 3 molecules; 0.07 eV in the final-state part alone), 0.09 eV for Cl (3%; 7 molecules; 0.03 eV in the final-state part alone), 0.03 eV for O (2%; 8 molecules; 0.05 eV in the final-state part alone), 0.14 eV for Zn (6%; 3 molecules; 0.29 eV in the final-state part alone) and 0.03 eV for F (3%; 8 molecules; 0.01 eV in the final-state part alone). In tests on a few insulators and semiconductors, a line moved by 0.03 eV on average and 0.16 at most with the holes twice as far apart, at the same coverage (21 holes, in PBEsol); by 0.03 eV on average and 0.10 at most with a thicker slab (9 holes, in PBEsol); by 0.01 eV on average and 0.08 at most with a finer k-mesh (15 holes, in PBEsol); by 0.03 eV on average and 0.13 at most with a cutoff of 600 eV and exact projectors (9 holes, in r²SCAN). Between our thin slabs of one compound, the distance of the substrate's own lines from each other varies by up to about 0.4 eV (0.7 in SrTiO₃). No shift of a surface species from a free molecule was checked against measurements, and such a one also has the error of the face's vacuum level. The lines are for this coverage, and include the field of the species in the other cells. In three PBEsol tests outside metals, a quarter of the coverage moved a line by 0.14 to 0.37 eV, or 14 to 27% of the species' change to the vacuum level. A line also depends on its structure: bonds 0.02 Å shorter moved one molecule's Hf 4f by 0.22 eV.", "not_calculated": "The lines of 8 further sorts of atom in or beside the species.", "substrate": {"about": "Its own lines are of a hole on one atom near the clean slab's middle, which is only 6 Å under its outermost atoms, moved by their initial-state shifts to the mean of that element's atoms there.", "binding_energy_eV": {"Zn 2p3/2": {"r²SCAN": 1027.9, "HSE06": 1028.14, "PBEsol": 1027.7}, "O 1s": {"r²SCAN": 537.17, "HSE06": 537.24, "PBEsol": 537.19}}, "standard_deviation_of_those_atoms'_levels_in_r²SCAN_eV": {"Zn": 0.08, "O": 0.09}, "electronic_permittivity_in_the_slab's_middle_in_r²SCAN": 4.2, "change_of_the_vacuum_level_from_the_clean_face's_in_r²SCAN_eV": -0.38}, "lines": [{"line": "Ta 4f7/2", "atom": "Ta1", "which_is": "Ta in Cl4Ta, bonded to 4 Cl, and to O and F of the surface", "atoms_like_it_with_itself": 1, "bond_lengths_ang": {"Cl": [2.27, 2.33, 2.43, 2.59], "surface O": [1.87], "surface F": [1.96]}, "height_over_the_clean_face's_outermost_heavy_atom_ang": 0.2, "doubt": "Its energy was slow to settle, probably as electrons drifted into a level that the hole pulls down. So every functional's value may include some or all of that transfer, and a measured line may be split, or lie higher. The functionals differ by over 1 eV, which is far more than usual.", "binding_energy_eV": {"r²SCAN": 33.83, "HSE06": 34.16, "PBEsol": 33.05}, "shifts": [{"from": "free TaCl5's Ta bonded to 5 Cl", "eV": {"r²SCAN": -0.02, "HSE06": 0.32, "PBEsol": -0.2}, "initial-state_part_in_r²SCAN_eV": 1.28, "final-state_part_in_r²SCAN_eV": -1.3}], "in_r²SCAN": {"bader_charge_without_and_with_the_hole_e": [2.7, 2.43], "species'_gain_of_bader_electrons_with_the_hole": 0.59, "correction_for_the_hole's_images_already_included_eV": 2.73}}, {"line": "Cl 2p3/2", "atom": "Cl2", "which_is": "Cl, bonded to 2 Zn of the surface", "atoms_like_it_with_itself": 1, "bond_lengths_ang": {"surface Zn": [2.28, 2.33]}, "height_over_the_clean_face's_outermost_heavy_atom_ang": 0.0, "binding_energy_eV": {"r²SCAN": 205.48, "HSE06": 205.59, "PBEsol": 205.38}, "shifts": [{"from": "free TaCl5's Cl bonded to Ta (the mean of 5 such atoms, at 205.97 eV in r²SCAN, which lie from 205.54 to 206.26)", "eV": {"r²SCAN": -0.49, "HSE06": -0.41, "PBEsol": -0.59}, "initial-state_part_in_r²SCAN_eV": 0.37, "final-state_part_in_r²SCAN_eV": -0.86}], "in_r²SCAN": {"bader_charge_without_and_with_the_hole_e": [-0.59, 0.07], "species'_gain_of_bader_electrons_with_the_hole": 0.28, "correction_for_the_hole's_images_already_included_eV": 2.71}}, {"line": "Cl 2p3/2", "atom": "Cl3", "which_is": "Cl in Cl4Ta, bonded to Ta, and to Zn of the surface", "atoms_like_it_with_itself": 2, "bond_lengths_ang": {"Ta": [2.59], "surface Zn": [2.25]}, "height_over_the_clean_face's_outermost_heavy_atom_ang": 1.7, "binding_energy_eV": {"r²SCAN": 206.05, "HSE06": 206.24, "PBEsol": 205.93}, "shifts": [{"from": "free TaCl5's Cl bonded to Ta (the mean of 5 such atoms, at 205.97 eV in r²SCAN, which lie from 205.54 to 206.26)", "eV": {"r²SCAN": 0.09, "HSE06": 0.24, "PBEsol": -0.04}, "initial-state_part_in_r²SCAN_eV": 0.92, "final-state_part_in_r²SCAN_eV": -0.83}], "in_r²SCAN": {"bader_charge_without_and_with_the_hole_e": [-0.57, 0.09], "species'_gain_of_bader_electrons_with_the_hole": 0.33, "range_of_the_like_atoms'_initial-state_shifts_from_this_one_eV": [0.0, 0.27], "correction_for_the_hole's_images_already_included_eV": 2.9}}, {"line": "Cl 2p3/2", "atom": "Cl4", "which_is": "Cl in Cl4Ta, bonded to Ta", "atoms_like_it_with_itself": 2, "bond_lengths_ang": {"Ta": [2.27]}, "height_over_the_clean_face's_outermost_heavy_atom_ang": 2.0, "binding_energy_eV": {"r²SCAN": 205.75, "HSE06": 205.97, "PBEsol": 205.62}, "shifts": [{"from": "free TaCl5's Cl bonded to Ta (the mean of 5 such atoms, at 205.97 eV in r²SCAN, which lie from 205.54 to 206.26)", "eV": {"r²SCAN": -0.22, "HSE06": -0.03, "PBEsol": -0.35}, "initial-state_part_in_r²SCAN_eV": 0.9, "final-state_part_in_r²SCAN_eV": -1.12}], "in_r²SCAN": {"bader_charge_without_and_with_the_hole_e": [-0.47, 0.13], "species'_gain_of_bader_electrons_with_the_hole": 0.34, "range_of_the_like_atoms'_initial-state_shifts_from_this_one_eV": [0.0, 0.28], "correction_for_the_hole's_images_already_included_eV": 2.88}}, {"line": "O 1s", "atom": "O5", "which_is": "surface O bonded to 2 Zn, and to Ta of the species", "atoms_like_it_with_itself": 1, "bond_lengths_ang": {"Zn": [2.01, 2.05], "species Ta": [1.87]}, "height_over_the_clean_face's_outermost_heavy_atom_ang": -1.4, "binding_energy_eV": {"r²SCAN": 538.3, "HSE06": 538.42, "PBEsol": 538.18}, "shifts": [{"from": "the substrate's own line", "eV": {"r²SCAN": 1.13, "HSE06": 1.18, "PBEsol": 0.99}, "initial-state_part_in_r²SCAN_eV": 1.06, "final-state_part_in_r²SCAN_eV": 0.07}], "in_r²SCAN": {"bader_charge_without_and_with_the_hole_e": [-1.15, -0.74], "correction_for_the_hole's_images_already_included_eV": 2.69}}, {"line": "Zn 2p3/2", "atom": "Zn6", "which_is": "surface Zn bonded to 3 F and O, and to Cl of the species", "atoms_like_it_with_itself": 1, "bond_lengths_ang": {"F": [1.93, 2.07, 2.12], "O": [2.04], "species Cl": [2.28]}, "height_over_the_clean_face's_outermost_heavy_atom_ang": -1.3, "binding_energy_eV": {"r²SCAN": 1028.53, "HSE06": 1028.76, "PBEsol": 1028.23}, "shifts": [{"from": "the substrate's own line", "eV": {"r²SCAN": 0.63, "HSE06": 0.63, "PBEsol": 0.54}, "initial-state_part_in_r²SCAN_eV": -0.03, "final-state_part_in_r²SCAN_eV": 0.66}], "in_r²SCAN": {"bader_charge_without_and_with_the_hole_e": [1.38, 1.97], "correction_for_the_hole's_images_already_included_eV": 2.61}}, {"line": "F 1s", "atom": "F7", "which_is": "surface F bonded to Zn, and to Ta of the species", "atoms_like_it_with_itself": 1, "bond_lengths_ang": {"Zn": [2.08], "species Ta": [1.96]}, "height_over_the_clean_face's_outermost_heavy_atom_ang": -1.0, "binding_energy_eV": {"r²SCAN": 692.04, "HSE06": 692.12, "PBEsol": 691.79}, "in_r²SCAN": {"bader_charge_without_and_with_the_hole_e": [-0.71, -0.03], "correction_for_the_hole's_images_already_included_eV": 2.73}}, {"line": "Zn 2p3/2", "atom": "Zn8", "which_is": "surface Zn bonded to 2 F and O, and to Cl of the species", "atoms_like_it_with_itself": 1, "bond_lengths_ang": {"F": [1.9, 1.94], "O": [1.93], "species Cl": [2.35]}, "height_over_the_clean_face's_outermost_heavy_atom_ang": -1.2, "binding_energy_eV": {"r²SCAN": 1028.41, "HSE06": 1028.66, "PBEsol": 1028.13}, "shifts": [{"from": "the substrate's own line", "eV": {"r²SCAN": 0.51, "HSE06": 0.53, "PBEsol": 0.43}, "initial-state_part_in_r²SCAN_eV": -0.03, "final-state_part_in_r²SCAN_eV": 0.54}], "in_r²SCAN": {"bader_charge_without_and_with_the_hole_e": [1.37, 1.96], "correction_for_the_hole's_images_already_included_eV": 2.63}}, {"line": "Zn 2p3/2", "atom": "Zn9", "which_is": "surface Zn bonded to O and 2 F, and to Cl of the species", "atoms_like_it_with_itself": 1, "bond_lengths_ang": {"O": [1.89], "F": [1.92, 2.08], "species Cl": [2.25]}, "height_over_the_clean_face's_outermost_heavy_atom_ang": -0.1, "binding_energy_eV": {"r²SCAN": 1029.08, "HSE06": 1029.35, "PBEsol": 1028.79}, "shifts": [{"from": "the substrate's own line", "eV": {"r²SCAN": 1.18, "HSE06": 1.22, "PBEsol": 1.09}, "initial-state_part_in_r²SCAN_eV": 0.59, "final-state_part_in_r²SCAN_eV": 0.59}], "in_r²SCAN": {"bader_charge_without_and_with_the_hole_e": [1.35, 1.92], "correction_for_the_hole's_images_already_included_eV": 2.74}}], "agreement_of_the_functionals": {"shifts_whose_sign_they_agree_on": 5, "shifts_whose_sign_they_disagree_on": 1, "other_shifts_within_0.1_eV_of_zero_in_one_or_more": 2, "their_mean_span": "0.22 eV, or 42% of the shifts' mean size"}, "clean_face's_top_atoms'_binding_energies_in_r²SCAN_eV": ["F bonded to 2 Zn, 0.0 Å deep: 690.70", "Zn bonded to 2 O and 2 F, 1.2 Å deep: 1028.17", "O bonded to 3 Zn, 1.8 Å deep: 536.53", "F bonded to 3 Zn, 1.9 Å deep: 691.98", "Zn bonded to 3 F and O, 1.4 Å deep: 1028.73", "Zn bonded to 3 O and F, 2.6 Å deep: 1027.94", "O bonded to 4 Zn, 2.6 Å deep: 536.99", "F bonded to 2 Zn, 0.6 Å deep: 691.15"], "structure": {"about": "In Å, with z along the outward normal. The atoms with lines are numbered, and the rest of the species and the slab's nearest atoms follow.", "cell_ang": [[12.903, 0.0, 0.0], [0.0, 10.392, 0.0], [0.0, 0.0, 25.0]], "atoms": ["Ta1 0.00 0.00 0.00", "Cl2 -1.74 -3.70 -0.15", "Cl3 -0.33 2.08 1.51", "Cl4 -0.14 -1.38 1.80", "O5 0.08 -1.00 -1.58", "Zn6 -3.57 -3.46 -1.48", "F7 -0.01 1.54 -1.21", "Zn8 -3.43 1.58 -1.43", "Zn9 0.20 3.37 -0.25", "Cl -2.43 -0.01 -0.01", "Cl 2.31 0.17 0.29", "O 0.10 4.56 -1.72", "F -2.25 3.07 -1.33", "F 2.11 3.20 -0.22", "O -4.77 1.29 -2.79", "F -4.95 -3.30 -0.15", "F -4.89 1.83 -0.18", "Zn -1.44 -1.04 -2.90", "O -5.13 -3.70 -2.78", "Zn 1.64 -0.51 -2.81", "F -3.24 -1.61 -2.34", "F -3.00 -5.11 -2.67", "Zn 0.18 -3.79 -1.45", "F -1.84 0.94 -3.08", "Zn 3.13 2.02 -1.40", "O 2.19 1.28 -2.87", "F -1.02 -3.15 -3.02", "Zn -6.42 -3.00 -1.38", "Zn -6.30 2.02 -1.50", "Zn -4.95 -5.64 -2.88", "Zn -4.99 -0.64 -2.86", "F 1.63 -3.29 -0.24", "Zn -1.44 4.14 -2.76", "F 3.30 -1.44 -2.16", "F 4.85 1.73 -0.67"]}, "run_times": ["the ground state of a slab in VASP, in PBEsol and then r²SCAN and then HSE06, with its answer to a field (150 atoms): 4,412 s on 16 vCPUs (Intel Xeon).", "a core hole of a slab in VASP, in PBEsol and then r²SCAN and then HSE06, 9 runs (150 atoms): 2,706 to 5,736 s each on 16 vCPUs (AMD EPYC, Intel Xeon)."]}